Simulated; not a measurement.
{"formula": "PtRu2O6", "space_group": "P-3m1", "property": "electric field gradients and quadrupole couplings", "method": {"name": "r²SCAN", "program": "dft", "known_error": "In our tests on 74 crystals, none a known magnet or with a U, 83 quadrupole couplings lay typically 10% from the measured ones, but small ones can be far off, and in four salts with nearly degenerate d orbitals Fe's Mössbauer splittings were mostly 1.6 to 3 times too large."}, "notes": ["The gradients are for atoms at rest. Vzz is the tensor's principal value of largest size. A coupling is the size of eQVzz/h, for the isotope's tabulated quadrupole moment Q (Stone, IAEA, INDC(NDS)-0833, 2021). A site's number counts its element's sites in the structure's order.", "Spin–orbit coupling is left out, which can move the gradients at and beside Pt. In our tests it moved some heavy elements' by next to nothing, and Bi's in Bi₂Se₃ by over half.", "The gradients are those of the magnetic state, whose order, uneven filling of the orbitals or slight distortion can give a site a gradient or an asymmetry that the structure's symmetry forbids. Where it makes a site's atoms differ, the largest is given. An NQR line leaves out the hyperfine field of that order, which would split it.", "The remaining notes are on the crystal's structure and ground state.", "The magnetic orders were compared without spin–orbit coupling, which is strong on Ru, and can change which is lowest.", "r²SCAN can choose the wrong magnetic order, or give one to a crystal that really has none."], "caution": "Some of these results are doubtful; see the notes after them.", "values": {"sites": {"Pt1": {"Vzz_1e21_V_per_m2": null}, "Pt2": {"Vzz_1e21_V_per_m2": null}, "Ru": {"Vzz_1e21_V_per_m2": 15.3, "asymmetry": 0.38, "isotope": "101Ru", "quadrupole_coupling_size_MHz": 171, "highest_NQR_line_MHz": 49.9}, "O1": {"Vzz_1e21_V_per_m2": -6.23, "asymmetry": 0.82, "Vzz_axis": "at 57° to its shortest bond (to Ru)", "isotope": "17O", "quadrupole_coupling_size_MHz": 3.86, "highest_NQR_line_MHz": 1.05}, "O2": {"Vzz_1e21_V_per_m2": -10.6, "asymmetry": 0.89, "Vzz_axis": "at 78° to its shortest bond (to Ru)", "isotope": "17O", "quadrupole_coupling_size_MHz": 6.54, "highest_NQR_line_MHz": 1.76}, "O3": {"Vzz_1e21_V_per_m2": -11.8, "asymmetry": 0.32, "Vzz_axis": "at 80° to its shortest bond (to Ru)", "isotope": "17O", "quadrupole_coupling_size_MHz": 7.3, "highest_NQR_line_MHz": 2.15}}}, "structure": {"cell": {"a": 8.672, "c": 4.571}, "sites": [["Pt", "1a", 0, 0, 0], ["Pt", "2d", "1/3", "2/3", 0.4764], ["Ru", "6g", 0.3562, 0, 0], ["O", "6i", 0.1187, 0.8813, 0.7949], ["O", "6i", 0.2228, 0.7772, 0.234], ["O", "6i", 0.445, 0.555, 0.727]], "relaxed_in": "r²SCAN", "starting_structure": "a calculated one from the Alexandria database"}, "ground_state": {"method": "r²SCAN", "program": "dft", "energy_above_hull_meV_per_atom": 95, "magnetic_order": "antiferromagnetic"}, "notes_on_the_results": {"notes": ["In 10²¹ V/m², Vzz comes out as +0.03 (asymmetry 0.00) at Pt1 and −1.44 (asymmetry 0.00) at Pt2. That isn't given as a value, since it's what is left of large parts that cancel, on which our codes have disagreed.", "By Löwdin's projections, O1's p orbital along the axis of Vzz holds 1.70 electrons, and the two across it 1.56 each on average; O2's p orbital along the axis of Vzz holds 1.77 electrons, and the two across it 1.54 each on average; O3's p orbital along the axis of Vzz holds 1.77 electrons, and the two across it 1.52 each on average. These counts move charge from anions to cations, so they compare only between sites with like neighbours, and to about 0.03 electron. In our tests such counts followed large changes of a gradient, but not always those of about 10%.", "Where the asymmetry is near 1, Vzz's sign and axis say little.", "The remaining notes are on the crystal's structure and ground state.", "The ground state's band edges weren't searched for again with spin–orbit coupling, so its gap with that may be too wide.", "Without a U, the gap in r²SCAN of a compound with moments on an open d shell can be several times too narrow."]}, "run_times": {"this_property": ["r²SCAN single point with electric field gradients (54 atoms, 180 k-points, spin-polarised): 69 s on 16 vCPUs (AMD EPYC).", "r²SCAN single point (54 atoms, 180 k-points, spin-polarised): 1.8 min on 16 vCPUs (AMD EPYC).", "Together these used 47 vCPU-minutes."]}}